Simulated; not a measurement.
{"formula": "Si", "space_group": "Fd-3m", "property": "the elastic constants, and the bulk, shear and Young's moduli", "method": {"name": "small strains, starting from the crystal as relaxed in OFR2", "program": "VASP 6.6.1", "run_in": "OFR2", "as_run": ["VASP strained the relaxed crystal, in OFR2."], "in_general": "The cell is strained slightly along each independent direction, its atoms are relaxed, and the elastic constants are read from the stresses, in the ground state's own method and magnetic order. The moduli are Hill's means for a dense polycrystal at 0 K. They say how a perfect crystal gives at first, and nothing of when it yields or breaks. Our DFT code, VASP or ABINIT gives the forces and stresses, and our own scripts fit the constants to them. Outside our DFT code they also relax the atoms, and they correct VASP's stress for its cutoff."}, "notes": ["VASP strained the relaxed crystal, in OFR2."], "values": {"bulk_modulus_in_GPa": 95, "shear_modulus_in_GPa": 66, "Young's_modulus_in_GPa": 160}, "structure": {"origin_choice": 2, "cell": {"a": 5.429}, "sites": [["Si", "8a", 0.125, 0.125, 0.125]], "relaxed_in": "OFR2", "starting_structure": "a measured one from the Crystallography Open Database"}, "notes_on_the_results": {"notes": ["Elastic constants in GPa (atoms relaxed under strains of about 1%): C₁₁ = 162, C₁₂ = 62.2, C₄₄ = 79.2.", "A polycrystal, by Hill's mean: bulk modulus 95.4 GPa, shear modulus 65.8 GPa, Young's modulus 160 GPa, Poisson's ratio 0.22."]}, "run_times": {"this_calculation": ["The learned potential PET-OMat, finite-difference Hessian to precondition DFT's relaxation, 2 runs (2 atoms): 7 s each on 4 vCPUs (AMD EPYC).", "VASP, OFR2 relaxation in a fixed cell for the elastic constants, 2 runs (2 atoms, 11×11×11 k-mesh, 2 steps): 32 to 34 s each on 16 vCPUs (AMD EPYC).", "Together these used 19 vCPU-minutes."]}}